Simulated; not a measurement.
{"formula": "RaLaCo2O5", "space_group": "C2/m", "property": "magnetic ordering temperature, exchange couplings and magnons", "method": {"name": "r²SCAN linear response, with a classical Monte Carlo", "program": "The DFT code and UppASD 6.0.2"}, "notes": ["The spins are turned slightly, with all the electrons free to relax, and the energy is mapped on E = −Σ J e·e over pairs of unit vectors, so a positive J favours parallel spins.", "In a ferrimagnet the Curie–Weiss temperature describes only the susceptibility far above the transition, and says little about the transition itself.", "The response leaves out the U with which the crystal was relaxed.", "The Curie–Weiss temperature is much rougher than an ordering temperature, and can have the wrong sign where couplings compete.", "A coupling's neighbours are the number of such pairs that an atom of its first site has, on average.", "An element's sites are numbered as they come in the structure.", "The values leave out spin–orbit coupling.", "The remaining notes are on the crystal's structure and ground state.", "One compound that might be among its lowest competing phases, Ra₈Co₇O₂₁ (structure by analogy, space group Fdd2, with 72 atoms in its primitive cell), went uncalculated, so the energy above the hull may be too low.", "Nearly all the compounds of Ra from which the hull is built are copies of like elements' compounds, so a missing competing phase is likelier than usual.", "In our tests on oxides, the gap in r²SCAN with a U missed measured ones by 0.5 eV on average, and was about as often too wide as too narrow.", "r²SCAN+U can choose the wrong magnetic order, or give one to a crystal that really has none.", "With a U, an order of the d orbitals can distort a crystal far more than it really does."], "caution": "The crystal's structure or ground state is in some doubt; see the notes after the results.", "values": {"curie_temperature_K": 231, "mean_field_temperature_K": 409, "curie_weiss_temperature_K": -443, "model_keeps_the_order": true, "magnon_bandwidth_meV": 87, "spin_wave_stiffness_meV_Å2": 438, "exchange_stiffness_pJ_per_m": 1.4, "mean_spins_with_what_they_induce_μB": {"Co2": 2.68, "Co1": 3.68}, "chief_couplings": [{"pair": "Co2–Co1", "distance_Å": 3.85, "neighbours": 1, "spins": "opposed", "J_meV": -24.0}, {"pair": "Co2–Co1", "distance_Å": 3.86, "neighbours": 1, "spins": "opposed", "J_meV": -4.3}, {"pair": "Co2–Co1", "distance_Å": 3.91, "neighbours": 1, "spins": "opposed", "J_meV": -33.3}, {"pair": "Co2–Co1", "distance_Å": 4.08, "neighbours": 2, "spins": "opposed", "J_meV": -16.9}, {"pair": "Co2–Co1", "distance_Å": 4.13, "neighbours": 1, "spins": "opposed", "J_meV": -16.7}, {"pair": "Co2–Co2", "distance_Å": 5.71, "neighbours": 1, "spins": "parallel", "J_meV": -3.5}, {"pair": "Co2–Co2", "distance_Å": 5.71, "neighbours": 4, "spins": "parallel", "J_meV": 1.2}]}, "structure": {"cell": {"a": 7.98, "b": 8.158, "c": 7.768, "beta": 90.18}, "sites": [["Ra", "4g", 0, 0.2439, 0], ["La", "4h", 0, 0.2457, 0.5], ["Co", "4i", 0.2541, 0, 0.7472], ["Co", "4i", 0.2638, 0, 0.25], ["O", "4i", 0.0293, 0, 0.6924], ["O", "4i", 0.2526, 0, 0.995], ["O", "4i", 0.4799, 0, 0.6912], ["O", "8j", 0.2475, 0.2366, 0.302]], "relaxed_in": "r²SCAN+U (U = 2.3 eV on Co)", "starting_structure": "a calculated one, made by putting other elements into a structure from the Materials Project or the Crystallography Open Database, with its cell estimated from like compounds, by learned potentials and a fit to DFT's volumes"}, "ground_state": {"method": "r²SCAN+U", "program": "dft", "energy_above_hull_meV_per_atom": 0, "magnetic_order": "ferrimagnetic"}, "notes_on_the_results": {"notes": ["In this calculation it is an insulator, with a gap of 0.42 eV. That is judged on a k-mesh, between whose points so narrow a gap may close. The moments on O3 (0.18 μB) and O1 (0.23 μB) count as induced, and not as spins. Induced moments are by Hirshfeld's partitioning.", "All of one atom's couplings add up to: Co2 +112, Co1 +99.5 meV. In such a sum each counts as positive where it favours this order. The model fades them out between 7 and 14 Å, and each sum is of the faded ones, though the chief couplings are given whole. In the model, parallel spins lie 112 meV per spin above this order, with the structure held.", "In the model this order is stable against every small turn, so no spiral, canting or other order lies lower.", "The magnons are from linear spin-wave theory without anisotropy. Their stiffness is the geometric mean of three principal values that run from 68 to 1400 meV Å².", "The response is on a k-mesh of 108 points, with a smearing of 0.05 eV.", "With the same couplings, quantum spins that all had one S would have mean-field and Curie–Weiss temperatures (S + 1)/S times as large as these classical ones. But the model's moments differ in size, and if the real spins do too, no such factor holds.", "The remaining notes are on the crystal's structure and ground state.", "The crystal's relaxation began in space group Pmmm with 9 atoms in the primitive cell, and didn't keep that symmetry.", "Against the structure on which the magnetic orders were first compared, the lowest one's relaxation strains the crystal by up to 2.6% and shifts atoms by up to 0.23 Å."]}, "run_times": {"this_property": ["r²SCAN single point (18 atoms, 64 k-points, spin-polarised, light settings): 26 s on 16 vCPUs (Intel Xeon).", "r²SCAN single point with exchange couplings (18 atoms, 108 k-points, spin-polarised): 14 min on 16 vCPUs (Intel Xeon).", "UppASD, classical Heisenberg Monte Carlo temperature scan with the model's ground state and spin waves (4 spins and 356 couplings per cell, supercells of some thousands of spins): 4.5 min on 2 vCPUs (AMD EPYC).", "Together these used 4.0 vCPU-hours."]}}